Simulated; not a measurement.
{"series": "recombinative desorption, as the crystal changes (reaction: CH₃* + H* → CH₄(g); face: (001)-2×1; cover of the other sites: H; site: the two atoms of one dimer)", "what_changes": "the crystal", "about": "These values are gathered from the members' own records, and the series may have further members that aren't given here. A pair of members is compared in the methods that have both. The methods disagree on it if two put it in opposite orders, each by more than any stated margin, and it's otherwise too close to tell if one is within that margin. Signs are counted likewise. A percentage is null where the mean size is within the margin. Agreement between methods doesn't show that they're right.", "quantities": [{"quantity": "the barrier from the lowest earlier minimum on the surface to the saddle, in eV", "methods_and_checks": [{"for": ["3C-SiC, at the two atoms of one dimer (Si–CH₃ and Si–H)"], "about": "Plane-wave PAW DFT on slabs in the DFT code, with no zero-point terms. A learned potential proposed the structures, r²SCAN+rVV10 converged them, and any other method is a single point on those. This sort of step missed our check against measurements. Against 6 measured barriers to the desorption of H₂ from Si, Ge and diamond, and of HCl and HBr from Ge, with zero-point terms added and the lowest of our mechanisms for each, r²SCAN+rVV10 was off by 0.33 eV on average (15% of their mean size), and too high in 4. On the same structures the error was 0.34 eV (15%) in HSE06-D3(BJ), 0.43 eV (19%) in rev-vdW-DF2, 0.49 eV (21%) in RPBE. Of 8 differences over 0.3 eV between those cases, r²SCAN+rVV10 had the right sign in 8, and was off by 0.63 eV (39%) on average. Most of the references rest on desorption peaks with an assumed prefactor, and are uncertain by about 15%. The largest misses, on diamond, are each for one mechanism. RPBE has no dispersion term, so can put a state that dispersion binds, as it does a large adsorbed molecule, far too high. The methods' agreement is therefore also counted without it."}, {"for": ["Ge, at the two atoms of one dimer (Ge–CH₃ and Ge–H)", "Si, at the two atoms of one dimer (Si–CH₃ and Si–H)", "diamond, at the two atoms of one dimer (C–CH₃ and C–H)"], "about": "Plane-wave PAW DFT on slabs in the DFT code, with no zero-point terms. A learned potential proposed the structures, r²SCAN+rVV10 converged them, and any other method is a single point on those. This sort of step missed our check against measurements. Against 6 measured barriers to the desorption of H₂ from Si, Ge and diamond, and of HCl and HBr from Ge, with zero-point terms added and the lowest of our mechanisms for each, r²SCAN+rVV10 was off by 0.33 eV on average (15% of their mean size), and too high in 4. On the same structures the error was 0.34 eV (15%) in HSE06-D3(BJ), 0.43 eV (19%) in rev-vdW-DF2, 0.49 eV (21%) in RPBE. Of 8 differences over 0.3 eV between those cases, r²SCAN+rVV10 had the right sign in 8, and was off by 0.63 eV (39%) on average. Most of the references rest on desorption peaks with an assumed prefactor, and are uncertain by about 15%. The largest misses, on diamond, are each for one mechanism. RPBE has no dispersion term, so can put a state that dispersion binds, as it does a large adsorbed molecule, far too high. The methods' agreement is therefore also counted without it. A value “on a cluster” is a hybrid's on the slab, corrected to the named method on a cluster that is cut from it, and so isn't independent of that hybrid's."}], "members": [{"member": "3C-SiC, at the two atoms of one dimer (Si–CH₃ and Si–H)", "note": "Its own record lists a doubt.", "r²SCAN+rVV10": 3.57, "HSE06-D3(BJ)": 3.63, "rev-vdW-DF2": 3.38, "RPBE": 3.37}, {"member": "Ge, at the two atoms of one dimer (Ge–CH₃ and Ge–H)", "r²SCAN+rVV10": 2.4, "HSE06-D3(BJ)": 2.45, "rev-vdW-DF2": 2.14, "RPBE": 2.2, "ωB97M-V on a cluster": 2.74}, {"member": "Si, at the two atoms of one dimer (Si–CH₃ and Si–H)", "r²SCAN+rVV10": 2.91, "CCSD(T) on a cluster": 3.15, "HSE06-D3(BJ)": 2.9, "rev-vdW-DF2": 2.76, "RPBE": 2.78, "ωB97M-V on a cluster": 3.16}, {"member": "diamond, at the two atoms of one dimer (C–CH₃ and C–H)", "note": "Only a part of the step has a saddle."}], "agreement": {"margin": 0.03, "all methods but RPBE and ωB97M-V on a cluster and CCSD(T) on a cluster": {"on_each_member's_sign": {"agree": 3, "disagree": 0}, "on_each_pair's_order": {"agree": 3, "disagree": 0}}, "all methods": {"on_each_member's_sign": {"agree": 3, "disagree": 0}, "on_each_pair's_order": {"agree": 3, "disagree": 0}}, "HSE06-D3(BJ) against r²SCAN+rVV10": {"on_each_member's_sign": {"agree": 3, "disagree": 0}, "on_each_pair's_order": {"agree": 3, "disagree": 0}, "mean_difference": 0.0333, "mean_absolute_difference_as_percent_of_the_mean_size": 1.4, "mean_absolute_difference_in_changes_between_members_as_percent_of_their_mean_size": 6.0}, "rev-vdW-DF2 against r²SCAN+rVV10": {"on_each_member's_sign": {"agree": 3, "disagree": 0}, "on_each_pair's_order": {"agree": 3, "disagree": 0}, "mean_difference": -0.2, "mean_absolute_difference_as_percent_of_the_mean_size": 6.8, "mean_absolute_difference_in_changes_between_members_as_percent_of_their_mean_size": 9.4}, "RPBE against r²SCAN+rVV10": {"on_each_member's_sign": {"agree": 3, "disagree": 0}, "on_each_pair's_order": {"agree": 3, "disagree": 0}, "mean_difference": -0.177, "mean_absolute_difference_as_percent_of_the_mean_size": 6.0, "mean_absolute_difference_in_changes_between_members_as_percent_of_their_mean_size": 6.0}, "ωB97M-V on a cluster against r²SCAN+rVV10": {"on_each_member's_sign": {"agree": 2, "disagree": 0}, "on_each_pair's_order": {"agree": 1, "disagree": 0}, "mean_difference": 0.295, "mean_absolute_difference_as_percent_of_the_mean_size": 11.1, "mean_absolute_difference_in_changes_between_members_as_percent_of_their_mean_size": 17.6}}}, {"quantity": "the largest rise on the whole way from the reactants to the products, any desorption included, in eV", "methods_and_checks": [{"for": ["3C-SiC, at the two atoms of one dimer (Si–CH₃ and Si–H)"], "about": "Plane-wave PAW DFT on slabs in the DFT code, with no zero-point terms. A learned potential proposed the structures, r²SCAN+rVV10 converged them, and any other method is a single point on those. This sort of step missed our check against measurements. Against 6 measured barriers to the desorption of H₂ from Si, Ge and diamond, and of HCl and HBr from Ge, with zero-point terms added and the lowest of our mechanisms for each, r²SCAN+rVV10 was off by 0.33 eV on average (15% of their mean size), and too high in 4. On the same structures the error was 0.34 eV (15%) in HSE06-D3(BJ), 0.43 eV (19%) in rev-vdW-DF2, 0.49 eV (21%) in RPBE. Of 8 differences over 0.3 eV between those cases, r²SCAN+rVV10 had the right sign in 8, and was off by 0.63 eV (39%) on average. Most of the references rest on desorption peaks with an assumed prefactor, and are uncertain by about 15%. The largest misses, on diamond, are each for one mechanism. RPBE has no dispersion term, so can put a state that dispersion binds, as it does a large adsorbed molecule, far too high. The methods' agreement is therefore also counted without it."}, {"for": ["Ge, at the two atoms of one dimer (Ge–CH₃ and Ge–H)", "Si, at the two atoms of one dimer (Si–CH₃ and Si–H)", "diamond, at the two atoms of one dimer (C–CH₃ and C–H)"], "about": "Plane-wave PAW DFT on slabs in the DFT code, with no zero-point terms. A learned potential proposed the structures, r²SCAN+rVV10 converged them, and any other method is a single point on those. This sort of step missed our check against measurements. Against 6 measured barriers to the desorption of H₂ from Si, Ge and diamond, and of HCl and HBr from Ge, with zero-point terms added and the lowest of our mechanisms for each, r²SCAN+rVV10 was off by 0.33 eV on average (15% of their mean size), and too high in 4. On the same structures the error was 0.34 eV (15%) in HSE06-D3(BJ), 0.43 eV (19%) in rev-vdW-DF2, 0.49 eV (21%) in RPBE. Of 8 differences over 0.3 eV between those cases, r²SCAN+rVV10 had the right sign in 8, and was off by 0.63 eV (39%) on average. Most of the references rest on desorption peaks with an assumed prefactor, and are uncertain by about 15%. The largest misses, on diamond, are each for one mechanism. RPBE has no dispersion term, so can put a state that dispersion binds, as it does a large adsorbed molecule, far too high. The methods' agreement is therefore also counted without it. A value “on a cluster” is a hybrid's on the slab, corrected to the named method on a cluster that is cut from it, and so isn't independent of that hybrid's."}], "members": [{"member": "3C-SiC, at the two atoms of one dimer (Si–CH₃ and Si–H)", "note": "Its own record lists a doubt.", "r²SCAN+rVV10": 3.57, "HSE06-D3(BJ)": 3.63, "rev-vdW-DF2": 3.38, "RPBE": 3.37}, {"member": "Ge, at the two atoms of one dimer (Ge–CH₃ and Ge–H)", "r²SCAN+rVV10": 2.4, "HSE06-D3(BJ)": 2.45, "rev-vdW-DF2": 2.14, "RPBE": 2.2, "ωB97M-V on a cluster": 2.74}, {"member": "Si, at the two atoms of one dimer (Si–CH₃ and Si–H)", "r²SCAN+rVV10": 2.91, "CCSD(T) on a cluster": 3.15, "HSE06-D3(BJ)": 2.9, "rev-vdW-DF2": 2.76, "RPBE": 2.78, "ωB97M-V on a cluster": 3.16}, {"member": "diamond, at the two atoms of one dimer (C–CH₃ and C–H)", "note": "Its own record lists a doubt. One of its bonds parts where no saddle was located, so its value may be too low.", "r²SCAN+rVV10": 3.92, "HSE06-D3(BJ)": 4.17, "rev-vdW-DF2": 3.97, "RPBE": 3.63, "ωB97M-V": 4.53}], "agreement": {"margin": 0.03, "all methods but RPBE and ωB97M-V on a cluster and CCSD(T) on a cluster": {"on_each_member's_sign": {"agree": 4, "disagree": 0}, "on_each_pair's_order": {"agree": 6, "disagree": 0}}, "all methods": {"on_each_member's_sign": {"agree": 4, "disagree": 0}, "on_each_pair's_order": {"agree": 6, "disagree": 0}}, "HSE06-D3(BJ) against r²SCAN+rVV10": {"on_each_member's_sign": {"agree": 4, "disagree": 0}, "on_each_pair's_order": {"agree": 6, "disagree": 0}, "mean_difference": 0.0875, "mean_absolute_difference_as_percent_of_the_mean_size": 2.9, "mean_absolute_difference_in_changes_between_members_as_percent_of_their_mean_size": 15.1}, "rev-vdW-DF2 against r²SCAN+rVV10": {"on_each_member's_sign": {"agree": 4, "disagree": 0}, "on_each_pair's_order": {"agree": 6, "disagree": 0}, "mean_difference": -0.137, "mean_absolute_difference_as_percent_of_the_mean_size": 5.1, "mean_absolute_difference_in_changes_between_members_as_percent_of_their_mean_size": 18.6}, "RPBE against r²SCAN+rVV10": {"on_each_member's_sign": {"agree": 4, "disagree": 0}, "on_each_pair's_order": {"agree": 6, "disagree": 0}, "mean_difference": -0.205, "mean_absolute_difference_as_percent_of_the_mean_size": 6.4, "mean_absolute_difference_in_changes_between_members_as_percent_of_their_mean_size": 9.2}, "ωB97M-V on a cluster against r²SCAN+rVV10": {"on_each_member's_sign": {"agree": 2, "disagree": 0}, "on_each_pair's_order": {"agree": 1, "disagree": 0}, "mean_difference": 0.295, "mean_absolute_difference_as_percent_of_the_mean_size": 11.1, "mean_absolute_difference_in_changes_between_members_as_percent_of_their_mean_size": 17.6}}}, {"quantity": "the reaction energy, in eV", "methods_and_checks": [{"for": ["3C-SiC, at the two atoms of one dimer (Si–CH₃ and Si–H)"], "about": "Plane-wave PAW DFT on slabs in the DFT code, with no zero-point terms. A learned potential proposed the structures, r²SCAN+rVV10 converged them, and any other method is a single point on those. This sort of step missed our check against measurements. Against 6 measured barriers to the desorption of H₂ from Si, Ge and diamond, and of HCl and HBr from Ge, with zero-point terms added and the lowest of our mechanisms for each, r²SCAN+rVV10 was off by 0.33 eV on average (15% of their mean size), and too high in 4. On the same structures the error was 0.34 eV (15%) in HSE06-D3(BJ), 0.43 eV (19%) in rev-vdW-DF2, 0.49 eV (21%) in RPBE. Of 8 differences over 0.3 eV between those cases, r²SCAN+rVV10 had the right sign in 8, and was off by 0.63 eV (39%) on average. Most of the references rest on desorption peaks with an assumed prefactor, and are uncertain by about 15%. The largest misses, on diamond, are each for one mechanism. RPBE has no dispersion term, so can put a state that dispersion binds, as it does a large adsorbed molecule, far too high. The methods' agreement is therefore also counted without it."}, {"for": ["Ge, at the two atoms of one dimer (Ge–CH₃ and Ge–H)", "Si, at the two atoms of one dimer (Si–CH₃ and Si–H)", "diamond, at the two atoms of one dimer (C–CH₃ and C–H)"], "about": "Plane-wave PAW DFT on slabs in the DFT code, with no zero-point terms. A learned potential proposed the structures, r²SCAN+rVV10 converged them, and any other method is a single point on those. This sort of step missed our check against measurements. Against 6 measured barriers to the desorption of H₂ from Si, Ge and diamond, and of HCl and HBr from Ge, with zero-point terms added and the lowest of our mechanisms for each, r²SCAN+rVV10 was off by 0.33 eV on average (15% of their mean size), and too high in 4. On the same structures the error was 0.34 eV (15%) in HSE06-D3(BJ), 0.43 eV (19%) in rev-vdW-DF2, 0.49 eV (21%) in RPBE. Of 8 differences over 0.3 eV between those cases, r²SCAN+rVV10 had the right sign in 8, and was off by 0.63 eV (39%) on average. Most of the references rest on desorption peaks with an assumed prefactor, and are uncertain by about 15%. The largest misses, on diamond, are each for one mechanism. RPBE has no dispersion term, so can put a state that dispersion binds, as it does a large adsorbed molecule, far too high. The methods' agreement is therefore also counted without it. A value “on a cluster” is a hybrid's on the slab, corrected to the named method on a cluster that is cut from it, and so isn't independent of that hybrid's."}], "members": [{"member": "3C-SiC, at the two atoms of one dimer (Si–CH₃ and Si–H)", "note": "Its own record lists a doubt.", "r²SCAN+rVV10": 2.83, "HSE06-D3(BJ)": 2.96, "rev-vdW-DF2": 2.52, "RPBE": 2.02}, {"member": "Ge, at the two atoms of one dimer (Ge–CH₃ and Ge–H)", "r²SCAN+rVV10": 1.05, "HSE06-D3(BJ)": 1.05, "rev-vdW-DF2": 0.67, "RPBE": 0.37, "ωB97M-V on a cluster": 1.15}, {"member": "Si, at the two atoms of one dimer (Si–CH₃ and Si–H)", "r²SCAN+rVV10": 2.0, "CCSD(T) on a cluster": 1.96, "HSE06-D3(BJ)": 1.98, "rev-vdW-DF2": 1.78, "RPBE": 1.46, "ωB97M-V on a cluster": 2.08}, {"member": "diamond, at the two atoms of one dimer (C–CH₃ and C–H)", "note": "Its own record lists a doubt.", "r²SCAN+rVV10": 3.01, "CCSD(T) on a cluster": 3.0, "HSE06-D3(BJ)": 3.14, "rev-vdW-DF2": 2.83, "RPBE": 2.15, "ωB97M-V": 3.16}], "agreement": {"margin": 0.03, "all methods but RPBE and ωB97M-V on a cluster and CCSD(T) on a cluster": {"on_each_member's_sign": {"agree": 4, "disagree": 0}, "on_each_pair's_order": {"agree": 6, "disagree": 0}}, "all methods": {"on_each_member's_sign": {"agree": 4, "disagree": 0}, "on_each_pair's_order": {"agree": 6, "disagree": 0}}, "HSE06-D3(BJ) against r²SCAN+rVV10": {"on_each_member's_sign": {"agree": 4, "disagree": 0}, "on_each_pair's_order": {"agree": 6, "disagree": 0}, "mean_difference": 0.06, "mean_absolute_difference_as_percent_of_the_mean_size": 3.1, "mean_absolute_difference_in_changes_between_members_as_percent_of_their_mean_size": 8.6}, "rev-vdW-DF2 against r²SCAN+rVV10": {"on_each_member's_sign": {"agree": 4, "disagree": 0}, "on_each_pair's_order": {"agree": 6, "disagree": 0}, "mean_difference": -0.272, "mean_absolute_difference_as_percent_of_the_mean_size": 12.3, "mean_absolute_difference_in_changes_between_members_as_percent_of_their_mean_size": 10.3}, "RPBE against r²SCAN+rVV10": {"on_each_member's_sign": {"agree": 4, "disagree": 0}, "on_each_pair's_order": {"agree": 6, "disagree": 0}, "mean_difference": -0.723, "mean_absolute_difference_as_percent_of_the_mean_size": 32.5, "mean_absolute_difference_in_changes_between_members_as_percent_of_their_mean_size": 16.2}, "ωB97M-V on a cluster against r²SCAN+rVV10": {"on_each_member's_sign": {"agree": 2, "disagree": 0}, "on_each_pair's_order": {"agree": 1, "disagree": 0}, "mean_difference": 0.09, "mean_absolute_difference_as_percent_of_the_mean_size": 5.9, "mean_absolute_difference_in_changes_between_members_as_percent_of_their_mean_size": 2.1}, "CCSD(T) on a cluster against r²SCAN+rVV10": {"on_each_member's_sign": {"agree": 2, "disagree": 0}, "on_each_pair's_order": {"agree": 1, "disagree": 0}, "mean_difference": -0.025, "mean_absolute_difference_as_percent_of_the_mean_size": 1.0, "mean_absolute_difference_in_changes_between_members_as_percent_of_their_mean_size": 3.0}}}]}